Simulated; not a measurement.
{"fragment": "AlH(CH3)2", "formula": "AlC2H7", "covered_by": "Rh*, 16 in the cell, or 15.8 a nm²", "face": "RhAl(110)", "about": "Part of a network of reactions for the thermal atomic layer deposition of RhAl on itself. The slab was cut from the crystal at rev-vdW-DF2's lattice (a = 2.990 Å), and is 6.4 Å thick, with its lowest 50% of atoms held and Al and Rh outermost. In rev-vdW-DF2 it had the lowest surface energy of 8 endings of 5 low-index faces that aren't polar, each in its smallest cell, at chemical potentials midway between those of the film's equilibria with its two neighbouring solids. In rev-vdW-DF2's tests of this slab with Cl, CO and an adatom, a finer k-mesh than the energies' moved an energy of adsorption by up to 0.04 eV (2.3%), a wider cell (where the site was the same) by 0.009 eV (0.5%), and more held layers by 0.06 eV (3.7%), where the percentages are of those energies' mean size.", "method": "Plane-wave PAW DFT in our DFT code. rev-vdW-DF2 made the structures and vibrations, from starts that learned potentials proposed, and r²SCAN+rVV10, optB88-vdW and RPBE are single points on those structures. optB88-vdW is close kin to rev-vdW-DF2, so their agreement shows little. RPBE has no dispersion, so it binds large fragments too weakly, to the slab and to each other. A star marks what is adsorbed. Energies are electronic, with no zero-point energy unless they say so. PET-MAD ran with D3 dispersion. The slab is Al32Rh32, with its lowest 32 atoms held, in a cell of 1.01 nm² by 25 Å, with a dipole correction. Its k-mesh is 2×2 shifted for structures and 3×3 for energies, which are extrapolated from a Gaussian smearing of 0.2 eV. Each energy had a search for lower electronic states. rev-vdW-DF2's also tested for a magnet, and the other methods have spin only where it found one. In a bond or a structure the slab's atoms are marked (s) and the layer's (l), and z is from the slab's highest atom under the layer alone. Atoms count as bonded within 1.22 times the sum of their covalent radii plus 0.1 Å, and hollows of different stacking aren't told apart. Wavenumbers are with the slab held still, so by the reduced mass the stretch of a bond to one of its atoms is too low, by up to about half where that atom is much the lighter. The layer is held still too, so the stretch of a heavy atom's bond to one of its light atoms can be several times too low. The layer serves as the surface. Its atoms stay near their places in the lowest arrangement found in which all touch the slab, and none of the slab's moves by over about 1.8 Å. Each energy is taken against that layer alone. Whatever the equation names is added to the whole layer. Whether such a layer would form, or last at a process's temperature, isn't tested here.", "the_layer_alone_in_rev-vdW-DF2": {"copies_by_their_bonds": {"Rh to 1 Al and 2 Rh": 6, "Rh to 2 Al and 1 Rh": 6, "Rh to 2 Al and 2 Rh": 4}, "contacts_of_bonding_length_between_copies": {"Rh–Rh": 44}}, "known_errors": ["Against 9 binding energies of H, O and small molecules on Ru, Rh and Ir, derived from measurements, the mean absolute error was 0.33 eV (29% of the mean size) in rev-vdW-DF2, 0.49 (43%) in r²SCAN+rVV10, 0.33 (29%) in optB88-vdW and 0.29 (25%) in RPBE. In rev-vdW-DF2, all of them were too strong. RPBE's error is mostly that of NH₃ and two alkanes, which it binds too weakly or not at all. In rev-vdW-DF2, 7 differences between them of over 0.2 eV (0.61 on average) were 25% off, and 100% had the right sign. So rev-vdW-DF2 missed our pass mark (0.2 eV and 25%, with differences under 50% off and 85% right in sign). Trends between faces are barely tested. No measured case had a halogen, a precursor or a large ligand, or was on Mo or a compound.", "In all 26 whole reactions that were checked against tabulated enthalpies (of metal halides, carbonyls and RuO₄), all four methods put the way from the gaseous precursor to the film too far uphill, by a mean 1.6 to 1.9 eV a molecule (47% to 57% of the mean size). Their spread doesn't show this error, and how it's shared among the steps is unknown.", "That check is of clean faces. Among spectators only two values were checked, water's binding among O on Ru and CO's barrier to burning among O on Rh (with 0.44 of a layer, against the measured 0.5), and the mean absolute error was 0.18 eV (20% of the mean size) in rev-vdW-DF2, 0.33 (37%) in r²SCAN+rVV10, 0.18 (21%) in optB88-vdW and 0.27 (30%) in RPBE. These are too few for a pass.", "A lower arrangement may exist. A fragment that is no step's reactant has seldom had such a start.", "Of 161 random states and tops on covered faces, a search twice as long from another seed found one lower by over 0.1 eV for 29 (18%), by 1.12 eV at most, and only a higher one for 25. It found one for 1 of the 2 that had none.", "In 14 random cases with no spin in the narrower cells, VASP's r²SCAN+rVV10 gave the saddles' heights over their two ends within 0.008 eV of this program's on average (1.0% of their mean size), and 0.04 eV at worst."], "search": "The learned potential PET-MAD relaxed 112 starts, and then 64 changes to the lowest. The starts brought the free molecule down onto the layer, and as that could bond its centre to the surface, 48 more were docked. Another learned potential relaxed the lowest again, with more starts. DFT relaxed 3 of the proposed structures.", "reaction": "AlH(CH3)2(g) → AlH(CH3)2*", "its_energy_eV": {"covered": {"rev-vdW-DF2": -3.2, "r²SCAN+rVV10": -3.59, "optB88-vdW": -3.12, "RPBE": -2.22, "range": "1.37 eV, 45% of their mean size (0.47 eV without RPBE)", "signs": "agree"}, "clean": {"rev-vdW-DF2": -2.43, "r²SCAN+rVV10": -2.72, "optB88-vdW": -2.36, "RPBE": -1.69}}, "rise_from_the_clean_face_eV": {"rev-vdW-DF2": -0.77, "r²SCAN+rVV10": -0.88, "optB88-vdW": -0.76, "RPBE": -0.53, "range": "0.35 eV, 48% of their mean size (0.12 eV without RPBE)", "signs": "agree"}, "in_rev-vdW-DF2": {"bonded": "Al to 3 Rh; C to 1 Rh; H to 1 Rh", "bonded_on_the_clean_face": "Al to 2 Al and 2 Rh; H to 1 Rh", "bonds_to_the_slab_Å": {"Al1–Rh(l)": [2.41, 2.47, 2.53], "C6–Rh(l)": [2.11], "H10–Rh(l)": [1.6]}, "own_bonds_Å": {"Al1–C2": 1.95, "Al1–C6": 2.45}, "bader_charge_e": 0.93, "bader_charges_e": {"Al1": 2.09, "C2": -0.72, "C6": -0.28}, "work_function_eV": {"the_layer_alone": 5.35, "with_it": 4.82}, "wavenumbers_cm-1": "58 74 81 98 127 150 183 192 268 302 439 514 635 643 653 673 722 1171 1198 1359 1391 1393 1404 1877 2838 2878 2936 2996 3016 3021", "structure_Å": "Al1 0.00 0.00 3.97; C2 0.73 -0.26 5.76; H3 1.80 0.00 5.76; H4 0.62 -1.30 6.08; H5 0.22 0.38 6.50; C6 -2.29 -0.81 4.31; H7 -3.39 -0.77 4.23; H8 -2.02 -1.71 4.88; H9 -2.04 0.09 4.92; H10 -0.32 2.03 3.77; Rh(l) -1.61 -0.90 2.32; Rh(l) 1.00 -0.80 1.79; Rh(l) -0.17 1.65 2.22"}, "doubts": ["Some of these results are doubtful; see the notes after them."], "notes_on_the_results": {"doubts": ["AlH(CH3)2* has a pose 0.12 eV lower in rev-vdW-DF2 that counts as broken, though its Al–H distance is only 2.18 Å, so its energy depends on where a bond is taken to end.", "In rev-vdW-DF2 2 of 3 starts of AlH(CH3)2* didn't stay as they were. The lowest of those became Al(CH3)2* + H*, 0.12 eV below the given state, which may be short-lived.", "On PET-MAD 102 of 112 starts of AlH(CH3)2* broke up, so it may split as it lands. Its state is only the lowest that stayed whole.", "AlH(CH3)2* on the clean face is 0.44 eV higher in rev-vdW-DF2 in the lowest pose found with no bond past the usual limit."]}, "run_times": ["a search for a fragment's layers with the learned potential PET-MAD (88 atoms): 1,387 s on 16 vCPUs (AMD EPYC).", "anneals by molecular dynamics, and relaxations with a learned potential, and not DFT (80 atoms): 131 s on one shared H100.", "relaxations with a learned potential, and not DFT, 2 runs (80 to 90 atoms): 2 to 28 s each on one shared H100.", "rev-vdW-DF2 relaxation of a slab in our DFT code, 8 runs (80 to 90 atoms): 56 to 778 s each on 16 vCPUs (AMD EPYC, Intel Xeon).", "rev-vdW-DF2 single point on a slab in our DFT code, with a search for lower electronic states, 4 runs (80 to 90 atoms): 24 to 343 s each on 16 vCPUs (AMD EPYC, Intel Xeon).", "a search for a fragment's poses with the learned potential PET-MAD (90 atoms): 1,409 s on 16 vCPUs (Intel Xeon).", "r²SCAN+rVV10 single point on a slab in our DFT code, with a search for lower electronic states, 2 runs (80 to 90 atoms): 124 to 144 s each on 16 vCPUs (AMD EPYC, Intel Xeon).", "optB88-vdW single point on a slab in our DFT code, with a search for lower electronic states, 2 runs (80 to 90 atoms): 42 to 48 s each on 16 vCPUs (AMD EPYC, Intel Xeon).", "RPBE single point on a slab in our DFT code, with a search for lower electronic states, 2 runs (80 to 90 atoms): 63 to 107 s each on 16 vCPUs (AMD EPYC, Intel Xeon).", "rev-vdW-DF2 force constants of an adsorbate by finite differences in our DFT code, 2 runs (90 atoms): 949 to 1,419 s each on 16 vCPUs (Intel Xeon)."]}